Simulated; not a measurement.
{"formula": "LiGdPo2", "space_group": "R-3m", "property": "relaxed structure and formation energy", "method": {"name": "r²SCAN+rVV10", "program": "our DFT code", "known_error": "On compounds with a large volume per atom in our tests, it missed measured formation enthalpies by 0.06 eV per atom and volumes by 1.7% on average."}, "notes": ["DFT took every step of the relaxation. No distortion of lower symmetry was looked for, except any that an order of spins or orbitals brings, so the crystal may be unstable against one.", "The values with spin–orbit coupling rest on a further run, with no atom moved and the spins started along c. All the others leave it out. In our tests on six compounds, our DFT code and VASP differed by 0.01 eV per atom on average in the coupling's effect on the formation energy.", "The hull is built from a list of measured and predicted phases of these elements, in the same method. Most of those were relaxed by a learned potential and then loosely by DFT, which in a few left the potential's cell as it was.", "Without spin–orbit coupling, which lowers free atoms of Tl, Pb, Bi and Po, the cohesive energy is too high.", "The density takes Po's mass number as 209.", "Our list of phases has no other structure of this formula, so none was compared.", "Nearly all the compounds of Po from which the hull is built are copies of like elements' compounds, so a missing competing phase is likelier than usual.", "Polonium has no stable isotope, so this crystal is radioactive.", "Its gap is called direct or indirect in the zone of the magnetic cell, which is twice as large as the crystal's primitive cell and folds its bands.", "Its two gaps alone don't show whether spin–orbit coupling has inverted the bands.", "Without spin–orbit coupling, the gap in r²SCAN+rVV10 of a compound of Pb, Bi or Po can be far wider than the real one, as it is in PbTe and Bi₂Te₃.", "With spin–orbit coupling a gap in r²SCAN+rVV10 is usually too narrow, unless the bands are inverted, so it needn't be nearer the real one than the gap without.", "r²SCAN+rVV10 can choose the wrong magnetic order, or give one to a crystal that really has none."], "values": {"formation_energy_eV_per_atom": -1.221, "energy_above_hull_meV_per_atom": 0, "cohesive_energy_eV_per_atom": 3.92, "band_gap_eV": 1.04, "gap_is_direct": false, "least_direct_gap_eV": 1.31, "density_g_per_cm3": 7.8, "volume_Å3_per_atom": 30.97, "magnetic_order": "antiferromagnetic", "kind_of_order_is_decided_in_this_method": true, "net_moment_μB_per_formula_unit": 0.0, "formation_energy_with_spin_orbit_eV_per_atom": -1.121, "band_gap_with_spin_orbit_eV": 0.36, "dimensions_of_bonding": 3, "is_polar": false, "nearest_neighbours_Å": {"Li–Po": 3.1, "Gd–Po": 3.18}, "neighbours": {"Li": "6 Po at 3.10 Å [octahedron]", "Gd": "6 Po at 3.18 Å [octahedron]", "Po": "3 Li at 3.10 Å and 3 Gd at 3.18 Å"}, "lowest_mixture_of_other_formulas": [{"formula": "Gd2Po3", "space_group": "Fddd", "share_of_atoms": 0.625, "formation_energy_eV_per_atom": -1.317, "structure_is_by_analogy": true}, {"formula": "Li2Po", "space_group": "Fm-3m", "share_of_atoms": 0.375, "formation_energy_eV_per_atom": -0.981, "structure_is_by_analogy": true}], "energy_above_that_mixture_meV_per_atom": -30}, "structure": {"cell": {"a": 4.455, "c": 21.618}, "sites": [["Li", "3a", 0, 0, 0], ["Gd", "3b", 0, 0, 0.5], ["Po", "6c", 0, 0, 0.2532]], "relaxed_in": "r²SCAN+rVV10", "before_relaxation": {"source": "a guess, made by putting other elements into another crystal's structure, with its cell estimated from like compounds, by learned potentials and a fit to DFT's volumes", "space_group": "R-3m", "cell": {"a": 4.513, "c": 21.941}, "sites": [["Li", "3a", 0, 0, 0], ["Gd", "3b", 0, 0, 0.5], ["Po", "6c", 0, 0, 0.2516]]}}, "notes_on_the_results": {"notes": ["The formation energy is relative to bcc Li, ferromagnetic hcp Gd and simple cubic Po.", "The relaxed crystal is itself among the listed phases, one built by analogy with a form of KGdTe₂."]}, "run_times": {"relaxation_and_ground_state": ["Our DFT code, r²SCAN+rVV10 single point, 8 runs (spin-polarised): from 11 s (4 atoms, 108 k-points, light settings) to 29 s (4 atoms, 392 k-points) on 4 vCPUs (AMD EPYC), summing to 2.9 min.", "Our DFT code, r²SCAN+rVV10 single point (8 atoms, 196 k-points, spin-polarised): 32 s on 16 vCPUs (Intel Xeon).", "Our DFT code, r²SCAN+rVV10 relaxation (4 atoms, 196 k-points, spin-polarised, 13 steps): 1.9 min on 4 vCPUs (AMD EPYC).", "Our DFT code, r²SCAN+rVV10 single point with band energies, 3 runs (8 atoms, 196 k-points, spin-polarised): from 33 s (bands at 37 k-points) to 45 s (bands at 100 k-points) on 16 vCPUs (Intel Xeon), summing to 1.9 min.", "Our DFT code, r²SCAN+rVV10 single point with band energies (8 atoms, 24 k-points, bands at 10 k-points, spin-polarised): 31 s on 4 vCPUs (AMD EPYC).", "Our DFT code, r²SCAN+rVV10+SOC single point with band energies, 2 runs (8 atoms, 24 k-points): 1.7 min (bands at 10 k-points) and 7.0 min (with a search for the band edges over many further k-points) on 16 vCPUs (Intel Xeon).", "Together these used 3.3 vCPU-hours."]}}